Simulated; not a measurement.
{"material": "amorphous Ti₀.₈Si₀.₂O₂ on 4H-SiC", "family": "amorphous insulators on GaN and silicon carbide", "design": {"channel": "4H-SiC", "host": "Ti", "guest": "Si", "share": 0.2, "nitrogen": 0}, "what": "one periodic stack of amorphous Ti₀.₈Si₀.₂O₂ and 4H-SiC(0001), with two interfaces", "formula": "Ti28C120H24O82Si127", "method": "Quenched from the melt with the learned potential PET-MAD, and partly relaxed in r²SCAN with the channel's inner planes held. The barriers use this stack's line-up, HSE06 edges for the channel, and dielectric-dependent PBE0 edges for the vibrating glass. The channel is two mirrored halves, whose backs are capped with hydrogen and face each other across a gap.", "check_against_measurements": {"summary": "Barriers for holes were compared with 18 photoemission values from three groups, mostly of simple oxides on GaN. A change of insulator within one group's values was 0.63 eV off, against 1.03 eV for predicting no change, but among the metal oxides alone it was hardly better than predicting no change. Barriers for electrons failed the same check (1.6 eV off, no better than no change), and oxynitrides, the interface's own dipole and the other properties are unchecked.", "properties": {"barrier for holes": {"bar": "missed, with an error in a change of 0.63 eV, where 0.5 was allowed and predicting no change gives 1.03", "least_change_taken_as_resolved": "0.65 eV"}}, "failed": {"barrier for electrons": "an error in a change of 1.63 eV, against a bar of 0.50 and 1.60 for predicting no change"}}, "caveats": ["The hybrid's gaps of these glasses can miss those of real films by about 2 eV either way. Silica's is 9.9 eV against a measured 8.9 (Afanas'ev and Stesmans, 2000), and MgO's barriers on GaN are 2.3 eV for holes and 0.1 for electrons, against a measured 1.2 and 2.8 (Supardan and colleagues, 2019)."], "caution": "Some of these results are doubtful; see the notes after them.", "quench_ps": 14.1, "barriers_ev": {"electrons": -0.261, "holes": 2.377}, "r2scan_gap_at_one_k_point_ev": 1.814, "largest_force_left_ev_angstrom": 0.045, "structure_from_learned_potential": {"lattice_angstrom": [[9.228, 5.328, 0.0], [-9.228, 5.328, 0.0], [0.0, 0.0, 44.881]], "sites_fractional": [["Si", 0.9957, 0.4977, 0.6079], ["Si", 0.1603, 0.8282, 0.61], ["Si", 0.9982, 0.0018, 0.6097], ["Si", 0.1672, 0.3327, 0.6116], ["Si", 0.3252, 0.6631, 0.6107], ["Si", 0.3339, 0.1648, 0.6112], ["Si", 0.4935, 0.4944, 0.6124], ["Si", 0.6584, 0.8289, 0.61], ["Si", 0.4993, 0.9996, 0.6119], ["Si", 0.6653, 0.3351, 0.6094], ["Si", 0.8289, 0.6723, 0.6115], ["Si", 0.8314, 0.17, 0.6111], ["C", 0.1624, 0.6645, 0.5952], ["C", 0.3309, 0.9968, 0.5977], ["C", 0.1676, 0.1666, 0.597], ["C", 0.3308, 0.4998, 0.597], ["C", 0.4939, 0.8315, 0.5972], ["C", 0.4975, 0.3315, 0.5965], ["C", 0.6598, 0.6632, 0.5968], ["C", 0.8283, 0.9997, 0.5971], ["C", 0.664, 0.1662, 0.5965], ["C", 0.8306, 0.5038, 0.5964], ["C", 0.9977, 0.8344, 0.5963], ["C", 0.9998, 0.3314, 0.5964], ["Si", 0.1662, 0.6664, 0.5539], ["Si", 0.3331, 0.9996, 0.555], ["Si", 0.1673, 0.1669, 0.5548], ["Si", 0.333, 0.5, 0.555], ["Si", 0.4988, 0.833, 0.5548], ["Si", 0.4994, 0.3331, 0.5546], ["Si", 0.6651, 0.6655, 0.5549], ["Si", 0.8323, 0.0001, 0.5548], ["Si", 0.666, 0.1662, 0.5546], ["Si", 0.8326, 0.5012, 0.5544], ["Si", 0.9996, 0.8333, 0.5545], ["Si", 0.0003, 0.3326, 0.5544], ["C", 0.1667, 0.5, 0.5406], ["C", 0.3333, 0.8333, 0.5406], ["C", 0.1667, 1.0, 0.5406], ["C", 0.3333, 0.3333, 0.5406], ["C", 0.5, 0.6667, 0.5406], ["C", 0.5, 0.1667, 0.5406], ["C", 0.6667, 0.5, 0.5406], ["C", 0.8333, 0.8333, 0.5406], ["C", 0.6667, 1.0, 0.5406], ["C", 0.8333, 0.3333, 0.5406], ["C", 0.0, 0.6667, 0.5406], ["C", 0.0, 0.1667, 0.5406], ["Si", 0.1667, 0.5, 0.4984], ["Si", 0.3333, 0.8333, 0.4984], ["Si", 0.1667, 1.0, 0.4984], ["Si", 0.3333, 0.3333, 0.4984], ["Si", 0.5, 0.6667, 0.4984], ["Si", 0.5, 0.1667, 0.4984], ["Si", 0.6667, 0.5, 0.4984], ["Si", 0.8333, 0.8333, 0.4984], ["Si", 0.6667, 1.0, 0.4984], ["Si", 0.8333, 0.3333, 0.4984], ["Si", 0.0, 0.6667, 0.4984], ["Si", 0.0, 0.1667, 0.4984], ["C", 0.1667, 0.6667, 0.4843], ["C", 0.3333, 0.0, 0.4843], ["C", 0.1667, 0.1667, 0.4843], ["C", 0.3333, 0.5, 0.4843], ["C", 0.5, 0.8333, 0.4843], ["C", 0.5, 0.3333, 0.4843], ["C", 0.6667, 0.6667, 0.4843], ["C", 0.8333, 0.0, 0.4843], ["C", 0.6667, 0.1667, 0.4843], ["C", 0.8333, 0.5, 0.4843], ["C", 0.0, 0.8333, 0.4843], ["C", 0.0, 0.3333, 0.4843], ["Si", 0.1667, 0.6667, 0.4423], ["Si", 0.3333, 0.0, 0.4423], ["Si", 0.1667, 0.1667, 0.4423], ["Si", 0.3333, 0.5, 0.4423], ["Si", 0.5, 0.8333, 0.4423], ["Si", 0.5, 0.3333, 0.4423], ["Si", 0.6667, 0.6667, 0.4423], ["Si", 0.8333, 0.0, 0.4423], ["Si", 0.6667, 0.1667, 0.4423], ["Si", 0.8333, 0.5, 0.4423], ["Si", 0.0, 0.8333, 0.4423], ["Si", 0.0, 0.3333, 0.4423], ["C", 1.0, 0.5, 0.4284], ["C", 0.1667, 0.8333, 0.4284], ["C", 0.0, 0.0, 0.4284], ["C", 0.1667, 0.3333, 0.4284], ["C", 0.3333, 0.6667, 0.4284], ["C", 0.3333, 0.1667, 0.4284], ["C", 0.5, 0.5, 0.4284], ["C", 0.6667, 0.8333, 0.4284], ["C", 0.5, 1.0, 0.4284], ["C", 0.6667, 0.3333, 0.4284], ["C", 0.8333, 0.6667, 0.4284], ["C", 0.8333, 0.1667, 0.4284], ["Si", 1.0, 0.5, 0.3862], ["Si", 0.1667, 0.8333, 0.3862], ["Si", 0.0, 0.0, 0.3862], ["Si", 0.1667, 0.3333, 0.3862], ["Si", 0.3333, 0.6667, 0.3862], ["Si", 0.3333, 0.1667, 0.3862], ["Si", 0.5, 0.5, 0.3862], ["Si", 0.6667, 0.8333, 0.3862], ["Si", 0.5, 1.0, 0.3862], ["Si", 0.6667, 0.3333, 0.3862], ["Si", 0.8333, 0.6667, 0.3862], ["Si", 0.8333, 0.1667, 0.3862], ["C", 0.1667, 0.6667, 0.3721], ["C", 0.3333, 0.0, 0.3721], ["C", 0.1667, 0.1667, 0.3721], ["C", 0.3333, 0.5, 0.3721], ["C", 0.5, 0.8333, 0.3721], ["C", 0.5, 0.3333, 0.3721], ["C", 0.6667, 0.6667, 0.3721], ["C", 0.8333, 0.0, 0.3721], ["C", 0.6667, 0.1667, 0.3721], ["C", 0.8333, 0.5, 0.3721], ["C", 0.0, 0.8333, 0.3721], ["C", 0.0, 0.3333, 0.3721], ["H", 0.1667, 0.6667, 0.3483], ["H", 0.3333, 0.0, 0.3483], ["H", 0.1667, 0.1667, 0.3483], ["H", 0.3333, 0.5, 0.3483], ["H", 0.5, 0.8333, 0.3483], ["H", 0.5, 0.3333, 0.3483], ["H", 0.6667, 0.6667, 0.3483], ["H", 0.8333, 0.0, 0.3483], ["H", 0.6667, 0.1667, 0.3483], ["H", 0.8333, 0.5, 0.3483], ["H", 0.0, 0.8333, 0.3483], ["H", 0.0, 0.3333, 0.3483], ["Si", 0.0006, 0.503, 0.0002], ["Si", 0.1729, 0.8381, 0.9992], ["Si", 0.0032, 0.0055, 0.9977], ["Si", 0.1711, 0.3377, 0.9989], ["Si", 0.3363, 0.6716, 0.9999], ["Si", 0.3407, 0.1717, 0.9991], ["Si", 0.5037, 0.4988, 0.9984], ["Si", 0.6671, 0.834, 0.9996], ["Si", 0.502, 0.0039, 0.0021], ["Si", 0.6705, 0.3409, 0.0024], ["Si", 0.8372, 0.6724, 0.002], ["Si", 0.8302, 0.17, 0.9993], ["C", 0.1684, 0.669, 0.0137], ["C", 0.3351, 0.0039, 0.0143], ["C", 0.1708, 0.1701, 0.0124], ["C", 0.3379, 0.5043, 0.0126], ["C", 0.5023, 0.8361, 0.0146], ["C", 0.5018, 0.3359, 0.015], ["C", 0.6673, 0.6677, 0.0137], ["C", 0.8351, 0.0032, 0.0126], ["C", 0.6673, 0.1711, 0.015], ["C", 0.8373, 0.5051, 0.0156], ["C", 0.0056, 0.8401, 0.0131], ["C", 0.0017, 0.3351, 0.0127], ["Si", 0.1669, 0.667, 0.0559], ["Si", 0.3333, 0.0008, 0.0562], ["Si", 0.1673, 0.1671, 0.0553], ["Si", 0.3343, 0.5008, 0.0554], ["Si", 0.5003, 0.8334, 0.0563], ["Si", 0.4999, 0.3337, 0.0564], ["Si", 0.6661, 0.6664, 0.0559], ["Si", 0.8339, 0.0006, 0.0554], ["Si", 0.6667, 0.1673, 0.0566], ["Si", 0.8341, 0.5009, 0.0568], ["Si", 0.0015, 0.8352, 0.0557], ["Si", 0.0004, 0.3335, 0.0555], ["C", 0.1667, 0.5, 0.07], ["C", 0.3333, 0.8333, 0.07], ["C", 0.1667, 1.0, 0.07], ["C", 0.3333, 0.3333, 0.07], ["C", 0.5, 0.6667, 0.07], ["C", 0.5, 0.1667, 0.07], ["C", 0.6667, 0.5, 0.07], ["C", 0.8333, 0.8333, 0.07], ["C", 0.6667, 1.0, 0.07], ["C", 0.8333, 0.3333, 0.07], ["C", 0.0, 0.6667, 0.07], ["C", 0.0, 0.1667, 0.07], ["Si", 0.1667, 0.5, 0.1122], ["Si", 0.3333, 0.8333, 0.1122], ["Si", 0.1667, 1.0, 0.1122], ["Si", 0.3333, 0.3333, 0.1122], ["Si", 0.5, 0.6667, 0.1122], ["Si", 0.5, 0.1667, 0.1122], ["Si", 0.6667, 0.5, 0.1122], ["Si", 0.8333, 0.8333, 0.1122], ["Si", 0.6667, 1.0, 0.1122], ["Si", 0.8333, 0.3333, 0.1122], ["Si", 0.0, 0.6667, 0.1122], ["Si", 0.0, 0.1667, 0.1122], ["C", 0.1667, 0.6667, 0.1263], ["C", 0.3333, 0.0, 0.1263], ["C", 0.1667, 0.1667, 0.1263], ["C", 0.3333, 0.5, 0.1263], ["C", 0.5, 0.8333, 0.1263], ["C", 0.5, 0.3333, 0.1263], ["C", 0.6667, 0.6667, 0.1263], ["C", 0.8333, 0.0, 0.1263], ["C", 0.6667, 0.1667, 0.1263], ["C", 0.8333, 0.5, 0.1263], ["C", 0.0, 0.8333, 0.1263], ["C", 0.0, 0.3333, 0.1263], ["Si", 0.1667, 0.6667, 0.1683], ["Si", 0.3333, 0.0, 0.1683], ["Si", 0.1667, 0.1667, 0.1683], ["Si", 0.3333, 0.5, 0.1683], ["Si", 0.5, 0.8333, 0.1683], ["Si", 0.5, 0.3333, 0.1683], ["Si", 0.6667, 0.6667, 0.1683], ["Si", 0.8333, 0.0, 0.1683], ["Si", 0.6667, 0.1667, 0.1683], ["Si", 0.8333, 0.5, 0.1683], ["Si", 0.0, 0.8333, 0.1683], ["Si", 0.0, 0.3333, 0.1683], ["C", 1.0, 0.5, 0.1822], ["C", 0.1667, 0.8333, 0.1822], ["C", 0.0, 0.0, 0.1822], ["C", 0.1667, 0.3333, 0.1822], ["C", 0.3333, 0.6667, 0.1822], ["C", 0.3333, 0.1667, 0.1822], ["C", 0.5, 0.5, 0.1822], ["C", 0.6667, 0.8333, 0.1822], ["C", 0.5, 1.0, 0.1822], ["C", 0.6667, 0.3333, 0.1822], ["C", 0.8333, 0.6667, 0.1822], ["C", 0.8333, 0.1667, 0.1822], ["Si", 1.0, 0.5, 0.2244], ["Si", 0.1667, 0.8333, 0.2244], ["Si", 0.0, 0.0, 0.2244], ["Si", 0.1667, 0.3333, 0.2244], ["Si", 0.3333, 0.6667, 0.2244], ["Si", 0.3333, 0.1667, 0.2244], ["Si", 0.5, 0.5, 0.2244], ["Si", 0.6667, 0.8333, 0.2244], ["Si", 0.5, 1.0, 0.2244], ["Si", 0.6667, 0.3333, 0.2244], ["Si", 0.8333, 0.6667, 0.2244], ["Si", 0.8333, 0.1667, 0.2244], ["C", 0.1667, 0.6667, 0.2385], ["C", 0.3333, 0.0, 0.2385], ["C", 0.1667, 0.1667, 0.2385], ["C", 0.3333, 0.5, 0.2385], ["C", 0.5, 0.8333, 0.2385], ["C", 0.5, 0.3333, 0.2385], ["C", 0.6667, 0.6667, 0.2385], ["C", 0.8333, 0.0, 0.2385], ["C", 0.6667, 0.1667, 0.2385], ["C", 0.8333, 0.5, 0.2385], ["C", 0.0, 0.8333, 0.2385], ["C", 0.0, 0.3333, 0.2385], ["H", 0.1667, 0.6667, 0.2623], ["H", 0.3333, 0.0, 0.2623], ["H", 0.1667, 0.1667, 0.2623], ["H", 0.3333, 0.5, 0.2623], ["H", 0.5, 0.8333, 0.2623], ["H", 0.5, 0.3333, 0.2623], ["H", 0.6667, 0.6667, 0.2623], ["H", 0.8333, 0.0, 0.2623], ["H", 0.6667, 0.1667, 0.2623], ["H", 0.8333, 0.5, 0.2623], ["H", 0.0, 0.8333, 0.2623], ["H", 0.0, 0.3333, 0.2623], ["O", 0.833, 0.1969, 0.6473], ["Ti", 0.5822, 0.2391, 0.7365], ["O", 0.8845, 0.8629, 0.8535], ["O", 0.1795, 0.3283, 0.6478], ["O", 0.5475, 0.6715, 0.9004], ["O", 0.2393, 0.814, 0.9018], ["O", 0.5075, 0.004, 0.6487], ["Ti", 0.8478, 0.5361, 0.9444], ["O", 0.931, 0.4097, 0.8799], ["Ti", 0.843, 0.8675, 0.668], ["O", 0.0957, 0.9653, 0.7489], ["O", 0.6569, 0.8228, 0.9636], ["Ti", 0.2271, 0.3712, 0.9233], ["O", 0.4042, 0.1061, 0.7467], ["O", 0.3397, 0.6909, 0.9631], ["O", 0.3162, 0.4581, 0.8004], ["O", 0.2933, 0.8404, 0.7531], ["Ti", 0.7807, 0.476, 0.8796], ["O", 0.5119, 0.5791, 0.7526], ["Ti", 0.07, 0.7089, 0.826], ["O", 0.2263, 0.7363, 0.7015], ["O", 0.0469, 0.0989, 0.8108], ["O", 0.6395, 0.1243, 0.7634], ["Si", 0.2215, 0.9396, 0.8819], ["O", 0.6259, 0.5808, 0.802], ["Ti", 0.1089, 0.5989, 0.8928], ["O", 0.4978, 0.9985, 0.9654], ["O", 0.8964, 0.605, 0.8498], ["O", 0.6499, 0.8245, 0.6467], ["O", 0.2005, 0.5234, 0.9114], ["O", 0.7273, 0.8281, 0.8141], ["Si", 0.4981, 0.5279, 0.8815], ["O", 0.5058, 0.7413, 0.7075], ["O", 0.1829, 0.3465, 0.9626], ["O", 0.6402, 0.54, 0.8633], ["O", 0.5836, 0.3767, 0.7597], ["O", 0.4847, 0.9761, 0.7049], ["O", 0.6724, 0.2306, 0.6965], ["O", 0.3432, 0.4694, 0.7025], ["O", 0.5207, 0.8991, 0.9189], ["O", 0.3753, 0.5183, 0.8582], ["Ti", 0.5817, 0.8928, 0.6816], ["Si", 0.2156, 0.6732, 0.7643], ["O", 0.681, 0.3664, 0.9659], ["O", 0.8375, 0.824, 0.9159], ["O", 0.0831, 0.3555, 0.8312], ["Ti", 0.5166, 0.3263, 0.9385], ["O", 0.3709, 0.1879, 0.9625], ["Si", 0.9181, 0.5215, 0.731], ["O", 0.9302, 0.8541, 0.7003], ["O", 0.5856, 0.1963, 0.9213], ["O", 0.4643, 0.2696, 0.701], ["O", 0.9538, 0.4975, 0.6966], ["O", 0.1626, 0.6205, 0.854], ["Ti", 0.9184, 0.8176, 0.739], ["Ti", 0.3483, 0.8373, 0.9411], ["O", 0.4554, 0.2833, 0.8172], ["O", 0.6865, 0.2951, 0.8567], ["Ti", 0.8756, 0.0021, 0.8305], ["Ti", 0.5, 0.1745, 0.8407], ["O", 0.7764, 0.8452, 0.7543], ["Ti", 0.8435, 0.264, 0.7763], ["O", 0.2993, 0.6594, 0.6472], ["O", 0.1459, 0.8008, 0.6464], ["O", 0.9493, 0.6084, 0.9087], ["O", 0.2024, 0.8469, 0.9632], ["O", 0.2865, 0.5916, 0.7476], ["O", 0.7997, 0.1727, 0.964], ["Si", 0.5995, 0.0104, 0.7911], ["O", 0.1558, 0.8652, 0.8491], ["Ti", 0.6283, 0.7411, 0.7782], ["O", 0.0182, 0.2826, 0.7674], ["Ti", 0.8136, 0.3317, 0.6697], ["O", 0.2699, 0.9945, 0.7001], ["O", 0.9894, 0.4925, 0.6444], ["O", 0.5057, 0.4747, 0.9623], ["O", 0.9443, 0.7382, 0.8038], ["O", 0.3483, 0.1659, 0.648], ["O", 0.187, 0.1898, 0.7007], ["Ti", 0.3163, 0.336, 0.675], ["O", 0.7608, 0.9706, 0.6911], ["O", 0.7928, 0.0299, 0.9165], ["O", 0.5124, 0.0408, 0.8171], ["O", 0.3749, 0.0797, 0.8713], ["O", 0.677, 0.3398, 0.646], ["Ti", 0.6571, 0.0872, 0.9345], ["O", 0.5281, 0.842, 0.7819], ["Ti", 0.4763, 0.4091, 0.7856], ["Ti", 0.249, 0.5237, 0.8316], ["O", 0.8257, 0.7037, 0.647], ["O", 0.847, 0.6226, 0.734], ["O", 0.0891, 0.216, 0.9084], ["O", 0.8616, 0.3662, 0.8088], ["O", 0.4718, 0.4679, 0.6478], ["Ti", 0.1476, 0.2703, 0.7908], ["O", 0.7721, 0.0819, 0.8008], ["O", 0.1244, 0.986, 0.9009], ["O", 0.9825, 0.505, 0.9638], ["O", 0.8477, 0.1209, 0.8564], ["O", 0.0493, 0.5904, 0.7541], ["Ti", 0.4523, 0.1245, 0.6782], ["O", 0.0079, 0.0143, 0.9612], ["O", 0.8437, 0.6741, 0.9654], ["O", 0.2792, 0.2611, 0.765], ["O", 0.4118, 0.3869, 0.9055], ["O", 0.8111, 0.3606, 0.7444], ["Si", 0.3199, 0.8925, 0.7185], ["Ti", 0.9814, 0.0097, 0.9206], ["Ti", 0.883, 0.2967, 0.8466], ["O", 0.6892, 0.4684, 0.9154], ["Ti", 0.6721, 0.8284, 0.9229], ["O", 0.205, 0.6633, 0.8009], ["Ti", 0.2447, 0.1249, 0.7316], ["Ti", 0.788, 0.6962, 0.8316], ["O", 0.9887, 0.0024, 0.6459], ["Ti", 0.1428, 0.653, 0.667], ["Si", 0.412, 0.5951, 0.7269]]}, "structure_after_r2scan": {"lattice_angstrom": [[9.228, 5.328, 0.0], [-9.228, 5.328, 0.0], [0.0, 0.0, 44.881]], "sites_fractional": [["Si", 0.9963, 0.4977, 0.6085], ["Si", 0.1604, 0.827, 0.6103], ["Si", 0.9976, 0.9997, 0.6099], ["Si", 0.1659, 0.3322, 0.6109], ["Si", 0.3258, 0.663, 0.611], ["Si", 0.3337, 0.1641, 0.6109], ["Si", 0.4934, 0.4933, 0.6118], ["Si", 0.6589, 0.828, 0.61], ["Si", 0.4994, 0.9988, 0.6117], ["Si", 0.6662, 0.3346, 0.6095], ["Si", 0.8288, 0.67, 0.6109], ["Si", 0.8314, 0.1687, 0.6108], ["C", 0.163, 0.664, 0.5955], ["C", 0.3307, 0.9961, 0.5979], ["C", 0.1667, 0.1656, 0.5972], ["C", 0.3307, 0.4994, 0.597], ["C", 0.4945, 0.8309, 0.5974], ["C", 0.498, 0.3306, 0.5965], ["C", 0.6597, 0.6622, 0.5968], ["C", 0.8286, 0.9988, 0.5972], ["C", 0.6641, 0.1655, 0.5966], ["C", 0.8313, 0.5028, 0.5964], ["C", 0.998, 0.8333, 0.5964], ["C", 0.9993, 0.3314, 0.5964], ["Si", 0.1662, 0.6661, 0.5541], ["Si", 0.3329, 0.9993, 0.555], ["Si", 0.167, 0.1665, 0.5548], ["Si", 0.333, 0.5002, 0.5549], ["Si", 0.4988, 0.8327, 0.5548], ["Si", 0.4997, 0.3329, 0.5546], ["Si", 0.6649, 0.6653, 0.5548], ["Si", 0.8323, 1.0, 0.5548], ["Si", 0.666, 0.1661, 0.5546], ["Si", 0.8329, 0.501, 0.5544], ["Si", 0.9997, 0.8331, 0.5545], ["Si", 0.0002, 0.3328, 0.5544], ["C", 0.1667, 0.5, 0.5406], ["C", 0.3333, 0.8333, 0.5406], ["C", 0.1667, 1.0, 0.5406], ["C", 0.3333, 0.3333, 0.5406], ["C", 0.5, 0.6667, 0.5406], ["C", 0.5, 0.1667, 0.5406], ["C", 0.6667, 0.5, 0.5406], ["C", 0.8333, 0.8333, 0.5406], ["C", 0.6667, 1.0, 0.5406], ["C", 0.8333, 0.3333, 0.5406], ["C", 0.0, 0.6667, 0.5406], ["C", 0.0, 0.1667, 0.5406], ["Si", 0.1667, 0.5, 0.4984], ["Si", 0.3333, 0.8333, 0.4984], ["Si", 0.1667, 1.0, 0.4984], ["Si", 0.3333, 0.3333, 0.4984], ["Si", 0.5, 0.6667, 0.4984], ["Si", 0.5, 0.1667, 0.4984], ["Si", 0.6667, 0.5, 0.4984], ["Si", 0.8333, 0.8333, 0.4984], ["Si", 0.6667, 1.0, 0.4984], ["Si", 0.8333, 0.3333, 0.4984], ["Si", 0.0, 0.6667, 0.4984], ["Si", 0.0, 0.1667, 0.4984], ["C", 0.1667, 0.6667, 0.4843], ["C", 0.3333, 0.0, 0.4843], ["C", 0.1667, 0.1667, 0.4843], ["C", 0.3333, 0.5, 0.4843], ["C", 0.5, 0.8333, 0.4843], ["C", 0.5, 0.3333, 0.4843], ["C", 0.6667, 0.6667, 0.4843], ["C", 0.8333, 0.0, 0.4843], ["C", 0.6667, 0.1667, 0.4843], ["C", 0.8333, 0.5, 0.4843], ["C", 0.0, 0.8333, 0.4843], ["C", 0.0, 0.3333, 0.4843], ["Si", 0.1667, 0.6667, 0.4423], ["Si", 0.3333, 0.0, 0.4423], ["Si", 0.1667, 0.1667, 0.4423], ["Si", 0.3333, 0.5, 0.4423], ["Si", 0.5, 0.8333, 0.4423], ["Si", 0.5, 0.3333, 0.4423], ["Si", 0.6667, 0.6667, 0.4423], ["Si", 0.8333, 0.0, 0.4423], ["Si", 0.6667, 0.1667, 0.4423], ["Si", 0.8333, 0.5, 0.4423], ["Si", 0.0, 0.8333, 0.4423], ["Si", 0.0, 0.3333, 0.4423], ["C", 1.0, 0.5, 0.4284], ["C", 0.1667, 0.8333, 0.4284], ["C", 0.0, 0.0, 0.4284], ["C", 0.1667, 0.3333, 0.4284], ["C", 0.3333, 0.6667, 0.4284], ["C", 0.3333, 0.1667, 0.4284], ["C", 0.5, 0.5, 0.4284], ["C", 0.6667, 0.8333, 0.4284], ["C", 0.5, 1.0, 0.4284], ["C", 0.6667, 0.3333, 0.4284], ["C", 0.8333, 0.6667, 0.4284], ["C", 0.8333, 0.1667, 0.4284], ["Si", 1.0, 0.5, 0.3862], ["Si", 0.1667, 0.8333, 0.3862], ["Si", 0.0, 0.0, 0.3862], ["Si", 0.1667, 0.3333, 0.3862], ["Si", 0.3333, 0.6667, 0.3862], ["Si", 0.3333, 0.1667, 0.3862], ["Si", 0.5, 0.5, 0.3862], ["Si", 0.6667, 0.8333, 0.3862], ["Si", 0.5, 1.0, 0.3862], ["Si", 0.6667, 0.3333, 0.3862], ["Si", 0.8333, 0.6667, 0.3862], ["Si", 0.8333, 0.1667, 0.3862], ["C", 0.1667, 0.6667, 0.3721], ["C", 0.3333, 0.0, 0.3721], ["C", 0.1667, 0.1667, 0.3721], ["C", 0.3333, 0.5, 0.3721], ["C", 0.5, 0.8333, 0.3721], ["C", 0.5, 0.3333, 0.3721], ["C", 0.6667, 0.6667, 0.3721], ["C", 0.8333, 0.0, 0.3721], ["C", 0.6667, 0.1667, 0.3721], ["C", 0.8333, 0.5, 0.3721], ["C", 0.0, 0.8333, 0.3721], ["C", 0.0, 0.3333, 0.3721], ["H", 0.1667, 0.6667, 0.3483], ["H", 0.3333, 0.0, 0.3483], ["H", 0.1667, 0.1667, 0.3483], ["H", 0.3333, 0.5, 0.3483], ["H", 0.5, 0.8333, 0.3483], ["H", 0.5, 0.3333, 0.3483], ["H", 0.6667, 0.6667, 0.3483], ["H", 0.8333, 0.0, 0.3483], ["H", 0.6667, 0.1667, 0.3483], ["H", 0.8333, 0.5, 0.3483], ["H", 0.0, 0.8333, 0.3483], ["H", 0.0, 0.3333, 0.3483], ["Si", 0.0009, 0.5009, 0.0005], ["Si", 0.1733, 0.8356, 0.9993], ["Si", 0.0034, 0.0027, 0.998], ["Si", 0.1705, 0.335, 0.9992], ["Si", 0.3361, 0.6688, 0.0003], ["Si", 0.3405, 0.1692, 0.9994], ["Si", 0.5036, 0.4963, 0.9984], ["Si", 0.6675, 0.8315, 0.9998], ["Si", 0.5019, 0.001, 0.0022], ["Si", 0.6709, 0.3387, 0.0026], ["Si", 0.8375, 0.6699, 0.0018], ["Si", 0.8303, 0.1672, 0.9993], ["C", 0.1685, 0.6668, 0.0138], ["C", 0.3354, 0.0019, 0.0143], ["C", 0.1708, 0.1679, 0.0126], ["C", 0.3377, 0.5018, 0.0127], ["C", 0.5025, 0.8338, 0.0146], ["C", 0.5021, 0.3338, 0.015], ["C", 0.6676, 0.6655, 0.0136], ["C", 0.8353, 0.0011, 0.0126], ["C", 0.6673, 0.1689, 0.0148], ["C", 0.8376, 0.5033, 0.0157], ["C", 0.0058, 0.8376, 0.013], ["C", 0.0014, 0.3329, 0.0128], ["Si", 0.1667, 0.6666, 0.0559], ["Si", 0.3333, 0.0005, 0.0562], ["Si", 0.1674, 0.1666, 0.0554], ["Si", 0.3345, 0.5004, 0.0555], ["Si", 0.5004, 0.833, 0.0563], ["Si", 0.4999, 0.3333, 0.0564], ["Si", 0.6661, 0.6659, 0.0559], ["Si", 0.8339, 0.0002, 0.0554], ["Si", 0.6665, 0.1669, 0.0566], ["Si", 0.8341, 0.5006, 0.0569], ["Si", 0.0015, 0.8346, 0.0557], ["Si", 0.0002, 0.333, 0.0555], ["C", 0.1667, 0.5, 0.07], ["C", 0.3333, 0.8333, 0.07], ["C", 0.1667, 1.0, 0.07], ["C", 0.3333, 0.3333, 0.07], ["C", 0.5, 0.6667, 0.07], ["C", 0.5, 0.1667, 0.07], ["C", 0.6667, 0.5, 0.07], ["C", 0.8333, 0.8333, 0.07], ["C", 0.6667, 1.0, 0.07], ["C", 0.8333, 0.3333, 0.07], ["C", 0.0, 0.6667, 0.07], ["C", 0.0, 0.1667, 0.07], ["Si", 0.1667, 0.5, 0.1122], ["Si", 0.3333, 0.8333, 0.1122], ["Si", 0.1667, 1.0, 0.1122], ["Si", 0.3333, 0.3333, 0.1122], ["Si", 0.5, 0.6667, 0.1122], ["Si", 0.5, 0.1667, 0.1122], ["Si", 0.6667, 0.5, 0.1122], ["Si", 0.8333, 0.8333, 0.1122], ["Si", 0.6667, 1.0, 0.1122], ["Si", 0.8333, 0.3333, 0.1122], ["Si", 0.0, 0.6667, 0.1122], ["Si", 0.0, 0.1667, 0.1122], ["C", 0.1667, 0.6667, 0.1263], ["C", 0.3333, 0.0, 0.1263], ["C", 0.1667, 0.1667, 0.1263], ["C", 0.3333, 0.5, 0.1263], ["C", 0.5, 0.8333, 0.1263], ["C", 0.5, 0.3333, 0.1263], ["C", 0.6667, 0.6667, 0.1263], ["C", 0.8333, 0.0, 0.1263], ["C", 0.6667, 0.1667, 0.1263], ["C", 0.8333, 0.5, 0.1263], ["C", 0.0, 0.8333, 0.1263], ["C", 0.0, 0.3333, 0.1263], ["Si", 0.1667, 0.6667, 0.1683], ["Si", 0.3333, 0.0, 0.1683], ["Si", 0.1667, 0.1667, 0.1683], ["Si", 0.3333, 0.5, 0.1683], ["Si", 0.5, 0.8333, 0.1683], ["Si", 0.5, 0.3333, 0.1683], ["Si", 0.6667, 0.6667, 0.1683], ["Si", 0.8333, 0.0, 0.1683], ["Si", 0.6667, 0.1667, 0.1683], ["Si", 0.8333, 0.5, 0.1683], ["Si", 0.0, 0.8333, 0.1683], ["Si", 0.0, 0.3333, 0.1683], ["C", 1.0, 0.5, 0.1822], ["C", 0.1667, 0.8333, 0.1822], ["C", 0.0, 0.0, 0.1822], ["C", 0.1667, 0.3333, 0.1822], ["C", 0.3333, 0.6667, 0.1822], ["C", 0.3333, 0.1667, 0.1822], ["C", 0.5, 0.5, 0.1822], ["C", 0.6667, 0.8333, 0.1822], ["C", 0.5, 1.0, 0.1822], ["C", 0.6667, 0.3333, 0.1822], ["C", 0.8333, 0.6667, 0.1822], ["C", 0.8333, 0.1667, 0.1822], ["Si", 1.0, 0.5, 0.2244], ["Si", 0.1667, 0.8333, 0.2244], ["Si", 0.0, 0.0, 0.2244], ["Si", 0.1667, 0.3333, 0.2244], ["Si", 0.3333, 0.6667, 0.2244], ["Si", 0.3333, 0.1667, 0.2244], ["Si", 0.5, 0.5, 0.2244], ["Si", 0.6667, 0.8333, 0.2244], ["Si", 0.5, 1.0, 0.2244], ["Si", 0.6667, 0.3333, 0.2244], ["Si", 0.8333, 0.6667, 0.2244], ["Si", 0.8333, 0.1667, 0.2244], ["C", 0.1667, 0.6667, 0.2385], ["C", 0.3333, 0.0, 0.2385], ["C", 0.1667, 0.1667, 0.2385], ["C", 0.3333, 0.5, 0.2385], ["C", 0.5, 0.8333, 0.2385], ["C", 0.5, 0.3333, 0.2385], ["C", 0.6667, 0.6667, 0.2385], ["C", 0.8333, 0.0, 0.2385], ["C", 0.6667, 0.1667, 0.2385], ["C", 0.8333, 0.5, 0.2385], ["C", 0.0, 0.8333, 0.2385], ["C", 0.0, 0.3333, 0.2385], ["H", 0.1667, 0.6667, 0.2623], ["H", 0.3333, 0.0, 0.2623], ["H", 0.1667, 0.1667, 0.2623], ["H", 0.3333, 0.5, 0.2623], ["H", 0.5, 0.8333, 0.2623], ["H", 0.5, 0.3333, 0.2623], ["H", 0.6667, 0.6667, 0.2623], ["H", 0.8333, 0.0, 0.2623], ["H", 0.6667, 0.1667, 0.2623], ["H", 0.8333, 0.5, 0.2623], ["H", 0.0, 0.8333, 0.2623], ["H", 0.0, 0.3333, 0.2623], ["O", 0.8334, 0.1928, 0.6472], ["Ti", 0.5806, 0.2014, 0.7348], ["O", 0.8895, 0.8403, 0.8531], ["O", 0.1754, 0.3279, 0.6474], ["O", 0.5549, 0.6621, 0.8997], ["O", 0.2404, 0.799, 0.9022], ["O", 0.5044, 0.0002, 0.6487], ["Ti", 0.8507, 0.5324, 0.9443], ["O", 0.9331, 0.3886, 0.8808], ["Ti", 0.8405, 0.8574, 0.6675], ["O", 0.1012, 0.9521, 0.7461], ["O", 0.6582, 0.8192, 0.9637], ["Ti", 0.2322, 0.3596, 0.9244], ["O", 0.3905, 0.0566, 0.7445], ["O", 0.339, 0.6851, 0.9633], ["O", 0.3178, 0.4277, 0.801], ["O", 0.2807, 0.8084, 0.7553], ["Ti", 0.7823, 0.4551, 0.8797], ["O", 0.5192, 0.5562, 0.7518], ["Ti", 0.074, 0.687, 0.8261], ["O", 0.2252, 0.7347, 0.7032], ["O", 0.0501, 0.0749, 0.8113], ["O", 0.6366, 0.0931, 0.7634], ["Si", 0.2211, 0.9222, 0.882], ["O", 0.6332, 0.5545, 0.8008], ["Ti", 0.1105, 0.5807, 0.893], ["O", 0.4979, 0.9921, 0.9654], ["O", 0.8989, 0.5789, 0.849], ["O", 0.6513, 0.8214, 0.6469], ["O", 0.2062, 0.5104, 0.9119], ["O", 0.7221, 0.7978, 0.8156], ["Si", 0.5039, 0.5165, 0.8814], ["O", 0.5104, 0.7265, 0.7081], ["O", 0.1809, 0.3398, 0.963], ["O", 0.6438, 0.5222, 0.8633], ["O", 0.5733, 0.3322, 0.7592], ["O", 0.4851, 0.9643, 0.706], ["O", 0.672, 0.2188, 0.6958], ["O", 0.3493, 0.4523, 0.7024], ["O", 0.5239, 0.8917, 0.9191], ["O", 0.3803, 0.5034, 0.858], ["Ti", 0.5809, 0.8814, 0.6828], ["Si", 0.2144, 0.6418, 0.7646], ["O", 0.683, 0.3648, 0.9661], ["O", 0.84, 0.8131, 0.9166], ["O", 0.0852, 0.3342, 0.8324], ["Ti", 0.5177, 0.3199, 0.939], ["O", 0.3698, 0.183, 0.9626], ["Si", 0.9178, 0.4956, 0.7327], ["O", 0.9167, 0.827, 0.6999], ["O", 0.5828, 0.1861, 0.9222], ["O", 0.4576, 0.2419, 0.704], ["O", 0.9507, 0.4806, 0.6979], ["O", 0.1666, 0.6002, 0.8545], ["Ti", 0.9237, 0.8026, 0.7385], ["Ti", 0.3486, 0.831, 0.9416], ["O", 0.4599, 0.2594, 0.8172], ["O", 0.6882, 0.2729, 0.8577], ["Ti", 0.8761, 0.9768, 0.8302], ["Ti", 0.505, 0.1515, 0.8409], ["O", 0.7844, 0.8286, 0.7564], ["Ti", 0.8436, 0.2349, 0.7759], ["O", 0.3032, 0.6608, 0.6478], ["O", 0.1486, 0.8005, 0.6468], ["O", 0.9507, 0.594, 0.9077], ["O", 0.2035, 0.8417, 0.9632], ["O", 0.2944, 0.5701, 0.7479], ["O", 0.8001, 0.167, 0.9638], ["Si", 0.6001, 0.9807, 0.7914], ["O", 0.1544, 0.8417, 0.8497], ["Ti", 0.6321, 0.7154, 0.7783], ["O", 0.0194, 0.2541, 0.7679], ["Ti", 0.8152, 0.328, 0.6691], ["O", 0.2675, 0.9798, 0.6978], ["O", 0.9912, 0.4934, 0.6452], ["O", 0.5048, 0.4698, 0.9622], ["O", 0.9496, 0.7178, 0.8041], ["O", 0.3467, 0.167, 0.6482], ["O", 0.1846, 0.1767, 0.6986], ["Ti", 0.3128, 0.3289, 0.6718], ["O", 0.7589, 0.9602, 0.6925], ["O", 0.7976, 0.0195, 0.9169], ["O", 0.5194, 0.0166, 0.8181], ["O", 0.3764, 0.0592, 0.871], ["O", 0.6802, 0.3406, 0.646], ["Ti", 0.6576, 0.0785, 0.9347], ["O", 0.5269, 0.8118, 0.7826], ["Ti", 0.4792, 0.3816, 0.7852], ["Ti", 0.251, 0.5025, 0.8311], ["O", 0.824, 0.6972, 0.6466], ["O", 0.8623, 0.6085, 0.738], ["O", 0.0955, 0.2059, 0.9089], ["O", 0.858, 0.3319, 0.809], ["O", 0.4699, 0.4638, 0.6474], ["Ti", 0.1516, 0.2436, 0.7905], ["O", 0.7737, 0.0507, 0.7996], ["O", 0.1265, 0.9719, 0.9009], ["O", 0.984, 0.5023, 0.964], ["O", 0.8494, 0.0966, 0.8561], ["O", 0.0474, 0.5412, 0.756], ["Ti", 0.4411, 0.1048, 0.6772], ["O", 0.0093, 0.0083, 0.9614], ["O", 0.8445, 0.6695, 0.9652], ["O", 0.2836, 0.2383, 0.7642], ["O", 0.4176, 0.3773, 0.9057], ["O", 0.8043, 0.3316, 0.7446], ["Si", 0.3227, 0.8941, 0.7229], ["Ti", 0.9834, 0.9984, 0.9211], ["Ti", 0.8875, 0.2746, 0.8472], ["O", 0.6933, 0.4557, 0.9151], ["Ti", 0.6742, 0.8196, 0.9231], ["O", 0.207, 0.6322, 0.8015], ["Ti", 0.2492, 0.1167, 0.7281], ["Ti", 0.7918, 0.6725, 0.8311], ["O", 0.9865, 0.9964, 0.6464], ["Ti", 0.1483, 0.6555, 0.6681], ["Si", 0.4194, 0.5773, 0.7266]]}, "definitions": "The barrier for holes is the channel's valence edge less the insulator's, and that for electrons is the insulator's conduction edge less the channel's. By our own rule, the glass's valence edge passes over one filled level for every 20 anions, which in oxides usually puts it 0.2 to 0.7 eV under the highest, and with nitrogen can put it further. Its conduction edge passes over up to as many empty levels that are spread over fewer than ten atoms.", "notes_on_the_results": {"known_limit": "Against 12 measured cases on GaN and SiC, ten of this method's conduction edges were within about 0.8 eV, as often high as low. MgO's was about 3 eV too low, and that of an oxide of Al and Ti 1.5 eV too high. So a change in the barrier for electrons between insulators was no better than predicting none. "}, "run_times": ["r²SCAN and HSE06 on the channel's crystal (8 atoms): 8 s on 16 vCPUs (Intel Xeon).", "melt, quench and vibrations of the glass with PET-MAD, 6 runs (105 atoms): 2,420 to 3,205 s each on 4 vCPUs (AMD EPYC).", "r²SCAN relaxation of the glass in the DFT code, 6 runs (105 atoms): 201 to 1,240 s each on 16 vCPUs (AMD EPYC, Intel Xeon).", "levels of the glass in the DFT code, once with HSE06 and twice with dielectric-dependent PBE0, 6 runs (105 atoms): 332 to 901 s each on 16 vCPUs (AMD EPYC, Intel Xeon).", "melt and quench of the insulator on the channel with PET-MAD, 10 runs (285 atoms): 580 to 1,775 s each on 16 vCPUs (AMD EPYC, Intel Xeon).", "r²SCAN relaxation of the stack in the DFT code, 10 runs (381 atoms): 153 to 373 s each on 16 vCPUs (AMD EPYC, Intel Xeon)."]}